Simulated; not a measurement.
{"formula": "Mg2Sn5", "space_group": "Pmmn", "property": "optical response and colour of a metal", "method": {"name": "r²SCAN", "program": "dft", "known_error": "In our tests on 21 metals, its reflectance near 633 nm missed the measured one by 4 percentage points in the median, but by 19 to 28 in copper, TiN and AuAl₂, and in an earlier test by 38 in VN."}, "notes": ["The spectrum is that of independent particles, without local fields or spin–orbit coupling. The free electrons' damping isn't calculated, but taken as 0.1 eV. The transitions between bands are smeared by 0.1 eV, and their lifetimes, which would smooth peaks and dips, are left out.", "A reflectance is a flat surface's at normal incidence, and the colour is that of its mirror reflection in daylight. They and ε are means over polarisations. The film is free-standing and has that mean ε, and the sunlight is AM1.5G. The sphere is far smaller than the wavelength, and a value for a range is a mean over photon energy.", "The lowest plasmon is taken as the first energy at which ε₁ rises through zero with an ε₂ under 2, or under 5 if that zero is sharp. The strongest peak of energy loss can lie far higher. Over 8 eV ε₁ often grazes zero, so the plasmon can be many eV wide, and another zero could have counted. Its energy hasn't been tested against measurement.", "The remaining notes are on the crystal's structure and ground state.", "r²SCAN puts grey tin, the reference for Sn, about 0.1 eV per atom too far below white tin, the metal (against the real difference in Mehl et al., arXiv:2010.07168). So a metal's formation energy can be about 0.1 eV too high for each Sn atom, as our fit to measured intermetallics also finds, with a wide scatter. That changes its energy above the hull only where elemental Sn is a competing phase."], "caution": "The crystal's structure or ground state is in some doubt; see the notes after the results.", "values": {"unscreened_plasma_energy_of_free_electrons_eV": 5.73, "least_unscreened_plasma_energy_over_polarisations_eV": 4.15, "polarisation_of_plasmon_and_onset": "along b", "lowest_plasmon_eV": 13.33, "interband_onset_eV": null, "reflectance_percent": {"450 nm": 78, "550 nm": 78, "633 nm": 79, "650 nm": 80}, "permittivity_at_633_nm": {"ε1": -30, "ε2": 28}, "interband_ε2": {"0.5 eV": 135, "0.75 eV": 101, "1 eV": 82, "1.25 eV": 64, "1.5 eV": 50, "2 eV": 27, "3 eV": 12, "5 eV": 2.6}, "plasmonic_quality_−ε1/ε2_at_633_nm": 1.0, "colour_CIELAB": {"L*": 91, "a*": 1, "b*": 0, "C*": 1}, "sunlight_absorbed_by_an_opaque_piece_percent": 20, "daylight_through_a_10_nm_film_percent": 13, "width_of_hyperbolic_range_eV": 0.0, "absorption_of_a_small_sphere_in_water_um2_per_um3": {"400 to 700 nm": 7.2, "700 to 1350 nm": 1.9}, "mean_interband_ε2_from_800_to_2500_nm": 83}, "structure": {"origin_choice": 2, "cell": {"a": 4.345, "b": 4.395, "c": 18.826}, "sites": [["Mg", "2a", 0.25, 0.25, 0.144], ["Mg", "2b", 0.25, 0.75, 0.291], ["Sn", "2a", 0.25, 0.25, 0.4276], ["Sn", "2a", 0.25, 0.25, 0.588], ["Sn", "2a", 0.25, 0.25, 0.8504], ["Sn", "2b", 0.25, 0.75, 0.7352], ["Sn", "2b", 0.25, 0.75, 1.0236]], "relaxed_in": "r²SCAN", "starting_structure": "a calculated one from the Open Quantum Materials Database"}, "ground_state": {"method": "r²SCAN", "program": "dft", "energy_above_hull_meV_per_atom": 155, "magnetic_order": "none"}, "notes_on_the_results": {"notes": ["The free electrons' plasma energy is 5.73 eV (6.4 along a, 6.4 along b and 4.1 along c). The plasmon is given for light polarised along b, where the crystal conducts best. With the transitions between bands, the lowest plasmon lies at 13.33 eV, where that polarisation's ε₁ rises through zero and ε₂, with the free electrons' part, is 0.14.", "For light polarised along b, the ε₂ of the transitions between bands is already over 1 at 0.3 eV, the lowest energy that is looked at, so no onset is given. A clear window, in which it stays under 1 just above the plasmon, is looked for only where the plasmon lies under 5 eV.", "At 633 nm, depending on the polarisation, it reflects 78% along a, 78% along b and 82% along c, a contrast of 4 points.", "The absorption of a small sphere of it in water has no strong, clear peak between 0.5 and 5 eV, but rises to 75 μm² per μm³ by 5 eV. The sphere's plasmon needs ε₁ near −3.5 and a small ε₂.", "The remaining notes are on the crystal's structure and ground state.", "The crystal's relaxation moved far from the starting structure.", "Another structure of this formula, one from Alexandria in space group P4/mbm, lies 32 meV per atom below the crystal."]}, "run_times": {"this_property": ["r²SCAN single point with independent-particle optics (14 atoms, 180 k-points, 90-point k-mesh for the optics, 193 bands, k·p interpolation between the k-points): 6.5 min on 4 vCPUs (Intel Xeon)."]}}